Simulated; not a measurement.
{"formula": "NaFeF3", "space_group": "Cmcm", "property": "altermagnetism and spin splitting", "method": {"name": "r²SCAN+U (U = 2.5 eV on Fe)", "program": "dft", "known_error": "Its classing of a given order agreed with a second analysis for all 137 antiferromagnets in our tests, and r²SCAN overstated the largest splitting by 40% in the one metal that we set against photoemission (Yang et al., arXiv:2405.12575)."}, "notes": ["These values belong to the calculated collinear order, which may well not be the real one, and another order would have others.", "The splittings leave out spin–orbit coupling, and are between each band and the same band of the other spin at its k-point. Bands are paired in order of energy, which understates a splitting where they cross.", "A mean splitting is over a k-mesh with points where symmetry allows no splitting, which in our tests made it typically 5% too low, and can hide most of a small one.", "The remaining notes are on the crystal's structure and ground state.", "The measured crystal that matches it was made under high pressure, and may be only metastable at normal pressure.", "In our tests on five chlorides and bromides, the gap in r²SCAN with a U was up to 1.5 eV too narrow. We have tested no fluoride, whose gap may be several eV too narrow.", "r²SCAN+U can choose the wrong magnetic order, or give one to a crystal that really has none."], "caution": "Some of these results are doubtful; see the notes after them.", "values": {"is_altermagnet": true, "largest_spin_moment_within_a_sphere_μB": 3.47, "wave_type": "d", "mean_splitting_in_the_top_1_eV_of_filled_states_eV": 0.0, "mean_splitting_in_the_bottom_1_eV_of_empty_states_eV": 0.003, "largest_splitting_in_those_filled_states_eV": 0.001, "is_clearly_below_other_sorts_of_order": false, "best_other_order_less_best_altermagnet_meV_per_magnetic_atom": 0.0}, "measured": ["Measured on NaFeF3 (Pnma): ordered moment 4.25 μB (for Fe, at 2 K, by neutron diffraction, on a powder).", "Measured on NaFeF3 (Pnma): ordered moment 4.246 μB (for Fe, 2 K, neutron powder diffraction)."], "structure": {"cell": {"a": 3.123, "b": 10.176, "c": 7.372}, "sites": [["Na", "4c", 0, 0.25, 0.25], ["Fe", "4a", 0, 0, 0], ["F", "4c", 0, 0.9159, 0.25], ["F", "8f", 0, 0.3684, 0.5588]], "relaxed_in": "r²SCAN+U (U = 2.5 eV on Fe)", "starting_structure": "a measured one from the Crystallography Open Database"}, "ground_state": {"method": "r²SCAN+U", "program": "dft", "energy_above_hull_meV_per_atom": 5, "magnetic_order": "antiferromagnetic"}, "notes_on_the_results": {"notes": ["In the calculated order, spins are parallel out to 3.12 Å, and opposed in all of the Fe–Fe pairs at 3.69 Å and in all at 4.83 Å. The real crystal's pattern can be another.", "It is an altermagnet, of d-wave type. No translation or inversion takes one spin's atoms to the other's, but a twofold rotation does. So the two spins' bands are split, with a sign that changes across two surfaces through Γ. Of the orders that were searched, the best that isn't an altermagnet lies within 0.5 meV per Fe of it, which is too close to rank. That compares the best order of each sort on the structure and k-points of the search's rougher runs, and so leaves out what each gains by relaxing. An order that alternates from cell to cell is no altermagnet. For each of the 5 distinct ways to double the cell, the one that is most like this order was also run, with no atom moved from this order's own relaxed structure. The lowest of those, which alternates across the (010) planes, lies within 0.5 meV per Fe of it, which is too close to rank. The energy that is given for the best other order counts the lowest of the doubled cells too."]}, "run_times": {"this_property": ["r²SCAN+U single point, 4 runs (spin-polarised): from 16 s (10 atoms, 192 k-points) to 44 s (20 atoms, 96 k-points) on 4 vCPUs (AMD EPYC), summing to 1.9 min.", "r²SCAN+U single point, 2 runs (20 atoms, 96 k-points, spin-polarised): 16 to 24 s each on 16 vCPUs (AMD EPYC).", "Together these used 18 vCPU-minutes."]}}